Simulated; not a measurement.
{"property": "core-level binding energies and their shifts (XPS)", "surface": "bare monoclinic HfO₂(-111)", "species": "HfI4 (hafnium tetraiodide), adsorbed whole. Its Hf is bonded to 2 O of the surface; 2 of its I are each bonded to 1 Hf of the surface; 1 of its I is bonded to 2 Hf of the surface.", "structure_from": "r²SCAN+rVV10 in our DFT code relaxed it, after a search with a learned potential. It's the lowest structure found in which the adsorbate stays whole, and its reactions, which may lead lower, weren't searched for. In that functional it lies at -3.89 eV from the clean slab and the free adsorbate.", "series": ["Core levels after adsorption of compounds of Hf on bare monoclinic HfO₂(-111), changing the ligands", "Core levels after adsorption of the compounds MI4 on bare monoclinic HfO₂(-111), changing the central atom M", "Core levels after adsorption of HfI4 on bare oxides, changing the oxide", "Core levels after adsorption of HfI4 on monoclinic HfO₂(-111), changing how the surface is ended"], "slab": "The slab was cut from the bulk crystal, with 3 trilayers, of which the lowest is held. Its back is bare and relaxed. Here its cell has 72 O, 37 Hf and 4 I in all, on 1.31 nm², which makes 0.76 of the added species per nm².", "definition": "A binding energy is the energy that takes one electron out of that atom's core shell, with the other electrons relaxed and the nuclei held, as in the main line of an X-ray photoelectron spectrum (XPS). It counts from the clean face's vacuum level, with the substrate's own lines held where they are on the clean face, as spectra are aligned in practice. A measured spectrum counts from the sample's Fermi level, and so lies several eV lower, so it's the distances between the lines here, the substrate's included, that compare with one. A shift is this line less the other, so that a positive one is a higher binding energy. Its initial-state part is the change in the depth of the shell's Kohn–Sham level without a hole, and its final-state part is the rest, which is negative where the hole is better screened. Satellites, multiplets and vibrations are left out.", "method": "Plane-wave PAW DFT in VASP 6.6.1, in r²SCAN, HSE06 and PBEsol, all on that one structure, with a cutoff of 450 eV, real-space projectors, Gaussian smearing of 0.05 eV, the Γ point, and the Coulomb kernel cut off across the vacuum. The PAW files are O, Hf_sv_GW and I. Each energy is the difference of two self-consistent total energies, with and without the hole (ΔSCF). The hole is spherical and has no spin, and the rest of the core is frozen. The runs have no spin. The electron leaves the slab. Our own classical correction turns the thin slab, with a hole in every cell, into a thick solid with one hole. It treats the hole as a charge in a layered dielectric (after Komsa and Pasquarello, Phys. Rev. Lett. 110, 095505, 2013), whose permittivity is the slab's own answer to a field in r²SCAN. With a hole the bands' fillings are held, with few or no empty bands, so VASP's warnings of too few bands and of their order are expected. The energy is minimised until a step gains under 3 meV, or for at most 16 steps (twice, if those still gain over 30), in PBEsol from the ground state's orbitals, and then in each other functional from the last one's. That aims at the state which grows out of the ground state, though where the hole pulls an empty level down, electrons can drift into it. Charges are Bader's, from critic2, and count the hole's own. They're only a rough guide to a shift, since a hole makes its atom's basin swell, and the border between two atoms of one element moves easily. So a species' gain of Bader electrons overstates what the hole draws from the slab, most of all where its atom is bonded to the surface. A bond here is a distance within about 0.4 Å of the sum of two covalent radii.", "scale": "The calculation gives only differences, so each functional is made to match one measured line of each element, which no shift depends on: Hf 4f7/2 at 14.2 eV from the Fermi level in hafnium (as given by the X-Ray Data Booklet), with HSE06 made to match r²SCAN on HfCl4 gas instead; I 3d5/2 at 627.56 eV in HI gas (as given by Beach, 1985); O 1s at 539.9 eV in H2O gas (as given by Ozaki et al., 2016). ", "known_errors": "Our lab check was on OH, water and small molecules on oxides, half of them on TiO₂. r²SCAN missed 14 measured shifts between two lines of one element in one sample by 0.30 eV on average, or 11% of their mean size (HSE06 by 0.31 eV and PBEsol by 0.29 eV), and by 1.1 at most, and had the right sign in 14 of the 14 of 0.2 eV or more. It missed 4 distances between lines of unlike elements by 0.34 eV on average, or 0.16% (HSE06 by 0.26 eV and PBEsol by 0.53 eV), and by 0.5 at most. That met our own marks. It had no case like this one, with such a species on this sort of substrate, so these values' errors may be larger. A transition metal's own line in a compound is less sure: r²SCAN missed 6 measured shifts of Ti, Cr, Fe and Co between gases by 0.45 eV on average, or 18% (HSE06 by 0.30 eV). The scale of Hf is set in a metallic crystal, and carries over to other materials less well. On such scales r²SCAN's binding energies of gases were off from measurements by -0.1 to +0.1 eV for Sn, -1.2 to -0.3 eV for Ti, -1.1 to -0.3 eV for Cr, +0.3 to +0.4 eV for Fe and +0.2 to +0.9 eV for Co (at most 0.3%), and no other element was tested. A distance between such a line and another element's has that error too, and shifts between like compounds should be surer. On the molecules by which we chose the PAW files, r²SCAN's shifts differed on average from those of all-electron PySCF, whose whole core relaxes, by 0.04 eV for Hf (2%; 3 molecules; 0.25 eV in the final-state part alone), 0.05 eV for I (1%; 3 molecules; 0.32 eV in the final-state part alone) and 0.03 eV for O (2%; 8 molecules; 0.05 eV in the final-state part alone). In tests on a few insulators and semiconductors, a line moved by 0.03 eV on average and 0.16 at most with the holes twice as far apart, at the same coverage (21 holes, in PBEsol); by 0.03 eV on average and 0.10 at most with a thicker slab (9 holes, in PBEsol); by 0.01 eV on average and 0.08 at most with a finer k-mesh (15 holes, in PBEsol); by 0.03 eV on average and 0.13 at most with a cutoff of 600 eV and exact projectors (9 holes, in r²SCAN). Between our thin slabs of one compound, the distance of the substrate's own lines from each other varies by up to about 0.4 eV (0.7 in SrTiO₃). No shift of a surface species from a free molecule was checked against measurements, and such a one also has the error of the face's vacuum level. The lines are for this coverage, and include the field of the species in the other cells. In three PBEsol tests outside metals, a quarter of the coverage moved a line by 0.14 to 0.37 eV, or 14 to 27% of the species' change to the vacuum level. A line also depends on its structure: bonds 0.02 Å shorter moved one molecule's Hf 4f by 0.22 eV.", "substrate": {"about": "Its own lines are of a hole on one atom near the clean slab's middle, which is only 4 Å under its outermost atoms, moved by their initial-state shifts to the mean of that element's atoms there.", "binding_energy_eV": {"Hf 4f7/2": {"r²SCAN": 21.57, "HSE06": 21.54, "PBEsol": 21.24}, "O 1s": {"r²SCAN": 535.48, "HSE06": 535.48, "PBEsol": 535.65}}, "standard_deviation_of_those_atoms'_levels_in_r²SCAN_eV": {"Hf": 0.1, "O": 0.33}, "electronic_permittivity_in_the_slab's_middle_in_r²SCAN": 4.6, "change_of_the_vacuum_level_from_the_clean_face's_in_r²SCAN_eV": 0.88}, "lines": [{"line": "Hf 4f7/2", "atom": "Hf1", "which_is": "Hf in HfI4, bonded to 4 I, and to 2 O of the surface", "atoms_like_it_with_itself": 1, "bond_lengths_ang": {"I": [2.74, 2.93, 2.95, 3.01], "surface O": [1.98, 2.1]}, "height_over_the_clean_face's_outermost_heavy_atom_ang": 1.4, "binding_energy_eV": {"r²SCAN": 21.87, "HSE06": 21.91, "PBEsol": 21.52}, "shifts": [{"from": "the substrate's own line", "eV": {"r²SCAN": 0.31, "HSE06": 0.38, "PBEsol": 0.28}, "initial-state_part_in_r²SCAN_eV": 0.73, "final-state_part_in_r²SCAN_eV": -0.42}, {"from": "free HfI4's Hf bonded to 4 I", "eV": {"r²SCAN": -1.42, "HSE06": -1.42, "PBEsol": -1.44}, "initial-state_part_in_r²SCAN_eV": -0.59, "final-state_part_in_r²SCAN_eV": -0.83}], "in_r²SCAN": {"bader_charge_without_and_with_the_hole_e": [2.26, 2.12], "species'_gain_of_bader_electrons_with_the_hole": 0.38, "correction_for_the_hole's_images_already_included_eV": 2.66}}, {"line": "I 3d5/2", "atom": "I2", "which_is": "I in HfI4, bonded to Hf, and to 2 Hf of the surface", "atoms_like_it_with_itself": 1, "bond_lengths_ang": {"Hf": [3.01], "surface Hf": [3.22, 3.33]}, "height_over_the_clean_face's_outermost_heavy_atom_ang": 1.5, "binding_energy_eV": {"r²SCAN": 624.66, "HSE06": 624.7, "PBEsol": 624.71}, "shifts": [{"from": "free HfI4's I bonded to Hf", "eV": {"r²SCAN": -1.64, "HSE06": -1.64, "PBEsol": -1.61}, "initial-state_part_in_r²SCAN_eV": -0.48, "final-state_part_in_r²SCAN_eV": -1.16}], "in_r²SCAN": {"bader_charge_without_and_with_the_hole_e": [-0.59, 0.05], "species'_gain_of_bader_electrons_with_the_hole": 0.22, "correction_for_the_hole's_images_already_included_eV": 2.58}}, {"line": "I 3d5/2", "atom": "I3", "which_is": "I in HfI4, bonded to Hf, and to Hf of the surface", "atoms_like_it_with_itself": 1, "bond_lengths_ang": {"Hf": [2.93], "surface Hf": [3.18]}, "height_over_the_clean_face's_outermost_heavy_atom_ang": 2.1, "binding_energy_eV": {"r²SCAN": 624.19, "HSE06": 624.24, "PBEsol": 624.26}, "shifts": [{"from": "free HfI4's I bonded to Hf", "eV": {"r²SCAN": -2.11, "HSE06": -2.1, "PBEsol": -2.06}, "initial-state_part_in_r²SCAN_eV": -1.07, "final-state_part_in_r²SCAN_eV": -1.04}], "in_r²SCAN": {"bader_charge_without_and_with_the_hole_e": [-0.6, 0.08], "species'_gain_of_bader_electrons_with_the_hole": 0.22, "correction_for_the_hole's_images_already_included_eV": 2.64}}, {"line": "I 3d5/2", "atom": "I4", "which_is": "I in HfI4, bonded to Hf, and to Hf of the surface", "atoms_like_it_with_itself": 1, "bond_lengths_ang": {"Hf": [2.95], "surface Hf": [3.03]}, "height_over_the_clean_face's_outermost_heavy_atom_ang": 1.6, "binding_energy_eV": {"r²SCAN": 624.53, "HSE06": 624.58, "PBEsol": 624.58}, "shifts": [{"from": "free HfI4's I bonded to Hf", "eV": {"r²SCAN": -1.77, "HSE06": -1.76, "PBEsol": -1.74}, "initial-state_part_in_r²SCAN_eV": -0.67, "final-state_part_in_r²SCAN_eV": -1.1}], "in_r²SCAN": {"bader_charge_without_and_with_the_hole_e": [-0.57, 0.06], "species'_gain_of_bader_electrons_with_the_hole": 0.21, "correction_for_the_hole's_images_already_included_eV": 2.61}}, {"line": "I 3d5/2", "atom": "I5", "which_is": "I in HfI4, bonded to Hf", "atoms_like_it_with_itself": 1, "bond_lengths_ang": {"Hf": [2.74]}, "height_over_the_clean_face's_outermost_heavy_atom_ang": 3.9, "binding_energy_eV": {"r²SCAN": 624.09, "HSE06": 624.13, "PBEsol": 624.18}, "shifts": [{"from": "free HfI4's I bonded to Hf", "eV": {"r²SCAN": -2.21, "HSE06": -2.21, "PBEsol": -2.14}, "initial-state_part_in_r²SCAN_eV": -1.25, "final-state_part_in_r²SCAN_eV": -0.96}], "in_r²SCAN": {"bader_charge_without_and_with_the_hole_e": [-0.55, 0.12], "species'_gain_of_bader_electrons_with_the_hole": 0.24, "correction_for_the_hole's_images_already_included_eV": 2.83}}, {"line": "Hf 4f7/2", "atom": "Hf6", "which_is": "surface Hf bonded to 6 O, and to I of the species", "atoms_like_it_with_itself": 4, "bond_lengths_ang": {"O": [2.09, 2.09, 2.11, 2.13, 2.13, 2.17], "species I": [3.03]}, "height_over_the_clean_face's_outermost_heavy_atom_ang": -1.4, "binding_energy_eV": {"r²SCAN": 21.41, "HSE06": 21.39, "PBEsol": 21.07}, "shifts": [{"from": "the substrate's own line", "eV": {"r²SCAN": -0.16, "HSE06": -0.14, "PBEsol": -0.17}, "initial-state_part_in_r²SCAN_eV": -0.06, "final-state_part_in_r²SCAN_eV": -0.1}], "in_r²SCAN": {"bader_charge_without_and_with_the_hole_e": [2.58, 2.67], "range_of_the_like_atoms'_initial-state_shifts_from_this_one_eV": [-0.05, 0.3], "correction_for_the_hole's_images_already_included_eV": 2.4}}, {"line": "O 1s", "atom": "O7", "which_is": "surface O bonded to 3 Hf, and to Hf of the species", "atoms_like_it_with_itself": 1, "bond_lengths_ang": {"Hf": [2.1, 2.16, 2.75], "species Hf": [2.1]}, "height_over_the_clean_face's_outermost_heavy_atom_ang": -0.3, "binding_energy_eV": {"r²SCAN": 535.49, "HSE06": 535.51, "PBEsol": 535.64}, "shifts": [{"from": "the substrate's own line", "eV": {"r²SCAN": 0.01, "HSE06": 0.03, "PBEsol": -0.01}, "initial-state_part_in_r²SCAN_eV": 0.13, "final-state_part_in_r²SCAN_eV": -0.12}], "in_r²SCAN": {"bader_charge_without_and_with_the_hole_e": [-1.34, -0.83], "correction_for_the_hole's_images_already_included_eV": 2.49}}, {"line": "O 1s", "atom": "O8", "which_is": "surface O bonded to 2 Hf, and to Hf of the species", "atoms_like_it_with_itself": 1, "bond_lengths_ang": {"Hf": [2.18, 2.19], "species Hf": [1.98]}, "height_over_the_clean_face's_outermost_heavy_atom_ang": 0.1, "binding_energy_eV": {"r²SCAN": 535.56, "HSE06": 535.56, "PBEsol": 535.7}, "shifts": [{"from": "the substrate's own line", "eV": {"r²SCAN": 0.08, "HSE06": 0.08, "PBEsol": 0.05}, "initial-state_part_in_r²SCAN_eV": 0.17, "final-state_part_in_r²SCAN_eV": -0.09}], "in_r²SCAN": {"bader_charge_without_and_with_the_hole_e": [-1.28, -0.79], "correction_for_the_hole's_images_already_included_eV": 2.51}}], "agreement_of_the_functionals": {"shifts_whose_sign_they_agree_on": 7, "shifts_whose_sign_they_disagree_on": 0, "other_shifts_within_0.1_eV_of_zero_in_one_or_more": 2, "their_mean_span": "0.05 eV, or 4% of the shifts' mean size"}, "clean_face's_top_atoms'_binding_energies_in_r²SCAN_eV": ["O bonded to 2 Hf, 0.0 Å deep: 534.35", "Hf bonded to 6 O, 1.4 Å deep: 21.67", "O bonded to 3 Hf, 0.5 Å deep: 535.17", "Hf bonded to 7 O, 1.4 Å deep: 21.33", "O bonded to 4 Hf, 2.2 Å deep: 535.37", "O bonded to 3 Hf, 1.0 Å deep: 535.04", "O bonded to 3 Hf, 2.5 Å deep: 535.28"], "structure": {"about": "In Å, with z along the outward normal. The atoms with lines are numbered, and the rest of the species and the slab's nearest atoms follow.", "cell_ang": [[11.87, 0.0, 0.0], [-4.945, 11.033, 0.0], [0.0, 0.0, 23.0]], "atoms": ["Hf1 0.00 0.00 0.00", "I2 0.19 -3.00 0.13", "I3 2.78 0.62 0.66", "I4 -0.32 2.93 0.20", "I5 -1.20 -0.25 2.45", "Hf6 0.08 3.14 -2.80", "O7 1.09 -0.60 -1.70", "O8 -1.47 0.07 -1.32", "O -1.06 4.89 -2.62", "O -1.90 2.49 -2.63", "Hf -0.50 -0.81 -3.06", "O 0.47 1.15 -3.39", "O 1.28 4.71 -3.57", "O 2.07 2.75 -2.14", "Hf 2.55 0.75 -2.51", "O -0.30 3.08 -4.94", "Hf -3.20 0.93 -2.36", "O -2.23 0.08 -3.88", "O 0.67 -2.56 -3.52", "O 3.67 -1.10 -2.37", "Hf 2.55 -2.87 -2.22", "O -1.75 -2.37 -2.71", "O -4.33 -0.94 -1.95", "O -3.52 6.30 -2.17", "Hf -0.55 -4.19 -2.78", "Hf 0.86 1.26 -5.45", "O 2.57 0.36 -4.53", "Hf -3.06 4.30 -2.63", "Hf 1.00 4.68 -5.69", "Hf 0.18 6.54 -2.88", "Hf 3.17 4.63 -2.33", "O 2.13 2.82 -5.62"]}, "run_times": ["the ground state of a slab in VASP, in PBEsol and then r²SCAN and then HSE06, with its answer to a field (113 atoms): 2,897 s on 16 vCPUs (AMD EPYC).", "a core hole of a slab in VASP, in PBEsol and then r²SCAN and then HSE06, 8 runs (113 atoms): 1,585 to 3,369 s each on 16 vCPUs (AMD EPYC, Intel Xeon)."]}